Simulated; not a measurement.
{"formula": "MgZn6Al2", "space_group": "Immm", "property": "relaxed structure and formation energy", "method": {"name": "r²SCAN", "program": "dft", "known_error": "On alloys and other crystals with few anions or none in our tests, it missed measured formation enthalpies by 0.05 eV per atom and volumes by 1.5% on average. Its competing phases and elements may have used any of our builds. Put on one zero, their energies agreed within 0.13 meV per atom in nine of ten, but about one magnetic run in fifty ended in another state."}, "notes": ["The hull is built from a list of measured and predicted phases of these elements, in the same method. Most of those were relaxed by a learned potential and then loosely by DFT, which in a few left the potential's cell as it was.", "The states at the Fermi level are averaged over about 0.1 eV.", "A label such as Zn1 counts that element's sites, in the structure's order.", "The formation energy is relative to hcp Mg, hcp Zn and fcc Al.", "Our list of phases has no other structure of this formula, so none was compared."], "values": {"formation_energy_eV_per_atom": 0.012, "energy_above_hull_meV_per_atom": 73, "cohesive_energy_eV_per_atom": 1.96, "band_gap_eV": 0.0, "states_at_fermi_level_per_eV_per_atom": 0.28, "unenhanced_sommerfeld_coefficient_mJ_per_K2_per_mol_of_atoms": 0.65, "density_g_per_cm3": 5.5, "volume_Å3_per_atom": 15.77, "magnetic_order": "none", "dimensions_of_bonding": 3, "is_polar": false, "nearest_neighbours_Å": {"Zn–Zn": 2.51, "Zn–Al": 2.63, "Mg–Zn": 2.82}, "neighbours": {"Mg": "12 Zn (4 at 2.82 and 8 at 3.01 Å) and 2 Mg at 3.04 Å", "Zn1": "5 Zn (2 at 2.51, 1 at 2.53 and 2 at 3.04 Å), 4 Al at 2.72 Å and 2 Mg at 2.82 Å", "Zn2": "6 Zn (4 at 2.51 to 2.67 and 2 at 3.04 Å), 3 Al (1 at 2.63 and 2 at 2.83 Å) and 2 Mg at 3.01 Å", "Al": "10 Zn (2 at 2.63, 4 at 2.72 and 4 at 2.83 Å) and 2 Al at 3.04 Å"}, "lowest_mixture_of_other_formulas": [{"formula": "Mg2Zn11", "space_group": "Pm-3", "share_of_atoms": 0.722, "formation_energy_eV_per_atom": -0.084, "structure_is_from": "the Materials Project"}, {"formula": "Al", "share_of_atoms": 0.222}, {"formula": "Zn", "share_of_atoms": 0.056}], "energy_above_that_mixture_meV_per_atom": 73}, "structure": {"cell": {"a": 3.039, "b": 7.281, "c": 12.83}, "sites": [["Mg", "2a", 0, 0, 0], ["Zn", "4h", 0, 0.1741, 0.5], ["Zn", "8l", 0, 0.3241, 0.3243], ["Al", "4j", 0.5, 0, 0.3545]], "relaxed_in": "r²SCAN", "before_relaxation": {"source": "a calculated one from the Alexandria database", "space_group": "C2/m", "cell": {"a": 13.138, "b": 7.414, "c": 3.157, "beta": 103.12}, "sites": [["Mg", "2a", 0, 0, 0], ["Zn", "4h", 0, 0.3262, 0.5], ["Zn", "8j", 0.1766, 0.1756, 0.6815], ["Al", "4i", 0.3571, 0, 0.8646]]}}, "notes_on_the_results": {"notes": ["DFT reaches this structure both by itself and after a learned potential has taken the relaxation's first steps. No distortion of lower symmetry was looked for, except any that an order of spins or orbitals brings, so the crystal may be unstable against one.", "The crystal's relaxation began in space group C2/m with 9 atoms in the primitive cell, and ended within 0.03 Å of the higher symmetry of space group Immm.", "No lower state came from starting with parallel spins."]}, "run_times": {"relaxation_and_ground_state": ["The learned potential PET-MAD, first guess at the structure, which DFT may not use (9 atoms): 10 s on 4 vCPUs (AMD EPYC).", "r²SCAN single point, 6 runs (9 atoms): from 7 s (225 k-points, light settings) to 19 s (640 k-points) on 4 vCPUs (AMD EPYC), summing to 69 s.", "r²SCAN relaxation, 2 runs (9 atoms): 14 s (288 k-points, 8 steps) and 16 s (640 k-points, 7 steps) on 16 vCPUs (AMD EPYC).", "r²SCAN relaxation (9 atoms, 100 k-points, 7 steps): 13 s on 4 vCPUs (AMD EPYC).", "r²SCAN single point with band energies (9 atoms, 320 k-points, bands at 267 k-points): 9 s on 16 vCPUs (AMD EPYC).", "Together these used 17 vCPU-minutes."]}}